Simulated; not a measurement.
{"formula": "C30H18N6", "space_group": "P-1", "property": "spin–orbit splittings at the band edges", "method": {"name": "r²SCAN with spin–orbit coupling", "program": "dft", "known_error": "In our tests on 11 semiconductors with no atom heavier than tellurium, r²SCAN's split-off energies were typically 5% under the measured ones (in Carrier and Wei, arXiv:cond-mat/0403409), while its gaps are usually too narrow, and its spin splittings have had only one test against measurement (Sakano et al., arXiv:1205.3005)."}, "notes": ["The bands, and so the gap, were made self-consistent with spin–orbit coupling, with no atom moved.", "The crystal has an inversion, which with time reversal keeps every level twofold, so no band's spins are split.", "Coordinates of k are in the reciprocal axes of the conventional cell.", "The remaining notes are on the crystal's structure and ground state.", "In a crystal of molecules, the gap in r²SCAN+rVV10 was typically 35 to 45% narrower than by G₀W₀ in our tests."], "values": {"r²SCAN_gap_without_the_coupling_eV": 2.23, "r²SCAN_gap_with_the_coupling_eV": 2.23, "valence_top_at": "Γ", "conduction_bottom_at": "zone-boundary point k = (0, 0, 0.5)", "valence_spin_splitting_meV": 0, "valence_spin_splitting_coefficient_α_eV_Å": 0, "conduction_spin_splitting_meV": 0, "conduction_spin_splitting_coefficient_α_eV_Å": 0}, "structure": {"cell": {"a": 6.981, "b": 6.957, "c": 12.441, "alpha": 77.36, "beta": 90.16, "gamma": 64.48}, "sites": [["C", "2i", 0.0167, 0.4942, 0.249], ["C", "2i", 0.0336, 0.5096, 0.9436], ["C", "2i", 0.0461, 0.7084, 0.5268], ["C", "2i", 0.0778, 0.5121, 0.1432], ["C", "2i", 0.1588, 0.5473, 0.7286], ["C", "2i", 0.2102, 0.5504, 0.919], ["C", "2i", 0.2118, 0.9465, 0.1419], ["C", "2i", 0.2248, 0.5585, 0.6116], ["C", "2i", 0.2448, 0.9431, 0.2509], ["C", "2i", 0.2727, 0.5689, 0.813], ["C", "2i", 0.3568, 0.9727, 0.0668], ["C", "2i", 0.4026, 0.6152, 0.5952], ["C", "2i", 0.4215, 0.9684, 0.2905], ["C", "2i", 0.4356, 0.006, 0.7793], ["C", "2i", 0.4635, 0.0018, 0.8931], ["H", "2i", 0.1079, 0.5096, 0.3144], ["H", "2i", 0.0731, 0.9355, 0.1097], ["H", "2i", 0.1328, 0.9249, 0.3077], ["H", "2i", 0.2157, 0.5433, 0.1292], ["H", "2i", 0.279, 0.3948, 0.5948], ["H", "2i", 0.2998, 0.5738, 0.9818], ["H", "2i", 0.2983, 0.99, 0.7498], ["H", "2i", 0.4094, 0.602, 0.7967], ["H", "2i", 0.4416, 0.9705, 0.3767], ["N", "2i", 0.0949, 0.178, 0.5405], ["N", "2i", 0.3231, 0.9749, 0.9605], ["N", "2i", 0.4538, 0.3452, 0.4181]], "relaxed_in": "r²SCAN+rVV10", "starting_structure": "a measured one from the Crystallography Open Database"}, "ground_state": {"method": "r²SCAN+rVV10", "program": "dft", "energy_above_hull_meV_per_atom": 278, "magnetic_order": "none"}, "notes_on_the_results": {"notes": ["Without the coupling, neither edge is a threefold level that lies clear of the other bands, so no split-off energy is given.", "The remaining notes are on the crystal's structure and ground state.", "Its volume ends 8% smaller than in the measured structure from which it began. The calculation leaves out thermal and zero-point expansion."]}, "run_times": {"this_property": ["r²SCAN single point, 2 runs (54 atoms): 12 s (24 k-points) and 40 s (90 k-points) on 16 vCPUs (Intel Xeon).", "r²SCAN single point with band energies, 2 runs (54 atoms, 24 k-points): 19 s (bands at 45 k-points) and 33 s (bands at 89 k-points) on 16 vCPUs (Intel Xeon).", "r²SCAN+SOC single point with band energies (54 atoms, 24 k-points, with a search for the band edges over many further k-points): 44 s on 16 vCPUs (Intel Xeon).", "Together these used 39 vCPU-minutes."]}}